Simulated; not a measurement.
{"formula": "SrLaCrO4", "space_group": "I4mm", "property": "surface energy and band edges", "of": {"face": "(1 0 1)", "terminations": ["half a plane of Sr, with O at 0.54 Å beneath it as cut", "half a plane of Sr, with O at 0.72 Å beneath it as cut"]}, "method": {"name": "r²SCAN+U (U = 1 eV on Cr) on a slab", "program": "dft"}, "notes": ["The cut leaves half of one plane on each side, and a face that ends in a whole plane can have very different values.", "The cut breaks 17.9 Sr–O (2.43 to 2.76 Å), 11.9 La–O (2.57 to 2.75 Å) and 4.0 Cr–O (1.94 Å) bonds per nm², for the two new faces together.", "The slab's two sides differ, so its energy and stress are their means, and any pair of numbers is in the order of the terminations.", "With a U, the d or f electrons at a face may have several states, and no other was sought.", "The slab is bare and stoichiometric. A learned potential (PET-OMat) chose its cut.", "The remaining notes are on the crystal's structure and ground state.", "In our tests on oxides, the gap in r²SCAN with a U missed measured ones by 0.5 eV on average, and was about as often too wide as too narrow.", "r²SCAN+U can choose the wrong magnetic order, or give one to a crystal that really has none."], "caution": "Some of these results are doubtful; see the notes after them.", "values": {"mean_surface_energy_J_per_m2": null, "ionisation_energy_eV": null, "electron_affinity_eV": null}, "structure": {"cell": {"a": 3.871, "c": 12.416}, "sites": [["Sr", "2a", 0, 0, 0], ["La", "2a", 0, 0, 0.2824], ["Cr", "2a", 0, 0, 0.6387], ["O", "2a", 0, 0, 0.4724], ["O", "2a", 0, 0, 0.804], ["O", "4b", 0, 0.5, 0.1458]], "relaxed_in": "r²SCAN+U (U = 1 eV on Cr)", "starting_structure": "a calculated one, made by putting other elements into a structure from the Materials Project or the Crystallography Open Database and relaxing it with the learned potential PET-OMat", "slab": {"atoms": 70, "thickness_A": 18.5, "surface_cell": {"a": 6.78, "b": 7.74, "gamma": 73.4}}}, "ground_state": {"method": "r²SCAN+U", "program": "dft", "energy_above_hull_meV_per_atom": 0, "magnetic_order": "antiferromagnetic"}, "notes_on_the_results": {"notes": ["Those differ slightly, which adds to the error of any difference between the runs, and can by itself fail a check.", "As cut, the slab has an electric field inside, from a polar cut or from charge that passes between its sides, and it wasn't relaxed. Another termination of this face needn't have one. Such a field tilts a slab's levels, and makes its energy depend on its thickness. So its figures are unreliable, and none is given as a value."], "on_the_method": {"known_error": "None applies, since it gives no value."}}, "run_times": {"this_property": ["The learned potential PET-OMat, first guess at the structure, which DFT may not use (14 atoms): 10 s on 4 vCPUs (AMD EPYC).", "The learned potential PET-OMat, screening and relaxations of candidate slabs, 6 runs: from 71 s (at most 96 atoms, 1 face) to 5.0 min (at most 96 atoms, 10 faces) on 16 vCPUs (AMD EPYC), summing to 16 min.", "r²SCAN+U single point, 2 runs (42 atoms, spin-polarised, cell with vacuum): 2.8 min (16 k-points) and 15 min (100 k-points) on 16 vCPUs (AMD EPYC).", "r²SCAN+U single point, 4 runs (14 atoms, spin-polarised): from 14 s (4×4×4 k-mesh) to 22 s (81 k-points) on 4 vCPUs (AMD EPYC), summing to 73 s.", "r²SCAN+U single point, 18 runs (spin-polarised): from 14 s (14 atoms, 78 k-points) to 15 min (70 atoms, 56 k-points, cell with vacuum) on 16 vCPUs, summing to 66 min.", "r²SCAN+U relaxation in a fixed cell, 4 runs (spin-polarised, cell with vacuum): from 42 s (28 atoms, 9 k-points, 6 steps) to 8.0 min (126 atoms, 6 k-points, 7 steps) on 16 vCPUs, summing to 12 min.", "r²SCAN+U single point with band energies, 2 runs (spin-polarised, cell with vacuum): 2.3 min (42 atoms, 12 k-points, bands at 29 k-points) and 7.7 min (126 atoms, 6 k-points, bands at 14 k-points) on 16 vCPUs (AMD EPYC).", "r²SCAN+U single point with band energies (14 atoms, 36 k-points, bands at 1 k-point, spin-polarised): 11 s on 4 vCPUs (AMD EPYC).", "HSE06 single point (14 atoms, 36 k-points, spin-polarised): 13 s on 16 vCPUs (AMD EPYC).", "HSE06 single point, 2 runs (spin-polarised, cell with vacuum): 83 s (28 atoms, 6 k-points) and 4.2 min (84 atoms, 2 k-points) on 16 vCPUs (AMD EPYC).", "Together these used 34 vCPU-hours.", "These runs were for 7 cuts of its faces together."]}}